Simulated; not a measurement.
{"formula": "FeSe2O5", "space_group": "C2/c", "property": "relaxed structure and formation energy", "method": {"name": "r²SCAN+U (U = 2.5 eV on Fe)", "program": "dft", "known_error": "On oxides and halides with a U in our tests, it missed measured formation enthalpies by 0.03 eV per atom and volumes by 1% on average. Its competing phases and elements may have used any of our builds. Put on one zero, their energies agreed within 0.13 meV per atom in nine of ten, but about one magnetic run in fifty ended in another state."}, "notes": ["A learned potential took the relaxation's first steps, and DFT finished it. No distortion of lower symmetry was looked for, except any that an order of spins or orbitals brings, so the crystal may be unstable against one.", "The hull is built from a list of measured and predicted phases of these elements, in the same method. Most of those were relaxed by a learned potential and then loosely by DFT, which in a few left the potential's cell as it was.", "The energies of the metals with a U, and of O₂, F₂ and Cl₂, each have a shift that is fitted to measured formation enthalpies.", "A label such as O1 counts that element's sites, in the structure's order.", "The formation energy is relative to Fe's fitted energy, trigonal Se and O₂'s fitted energy.", "Our list of phases has no other structure of this formula, so none was compared.", "Its gap is called direct or indirect in the zone of the magnetic cell, which is twice as large as the crystal's primitive cell and folds its bands.", "In our tests on oxides, the gap in r²SCAN with a U missed measured ones by 0.5 eV on average, and was about as often too wide as too narrow.", "r²SCAN+U can choose the wrong magnetic order, or give one to a crystal that really has none."], "caution": "Some of these results are doubtful; see the notes after them.", "structure": {"cell": {"a": 7.942, "b": 10.76, "c": 5.896, "beta": 118.52}, "sites": [["Fe", "4e", 0, 0.0759, 0.25], ["Se", "8f", 0.1489, 0.3561, 0.1236], ["O", "4e", 0, 0.4234, 0.25], ["O", "8f", 0.1484, 0.0686, 0.6702], ["O", "8f", 0.188, 0.2113, 0.235]], "relaxed_in": "r²SCAN+U (U = 2.5 eV on Fe)", "before_relaxation": {"source": "a guess, made by putting other elements into another crystal's structure, and relaxing or resizing it with learned potentials", "space_group": "C2/c", "cell": {"a": 7.922, "b": 10.651, "c": 5.829, "beta": 117.27}, "sites": [["Fe", "4e", 0, 0.0784, 0.25], ["Se", "8f", 0.1532, 0.3594, 0.1246], ["O", "4e", 0, 0.4264, 0.25], ["O", "8f", 0.1458, 0.0659, 0.6617], ["O", "8f", 0.1861, 0.2108, 0.2301]]}}, "values": {"formation_energy_eV_per_atom": -1.073, "energy_above_hull_meV_per_atom": 40, "band_gap_eV": 2.18, "gap_is_direct": false, "least_direct_gap_eV": 2.28, "density_g_per_cm3": 4.41, "volume_Å3_per_atom": 13.83, "magnetic_order": "antiferromagnetic", "kind_of_order_is_decided_in_this_method": true, "net_moment_μB_per_formula_unit": 0.0, "dimensions_of_bonding": 3, "is_polar": false, "nearest_neighbours_Å": {"Se–O": 1.66, "Fe–O": 2.12}, "neighbours": {"Fe": "6 O (2 at 2.12, 2 at 2.13 and 2 at 2.18 Å) [FeO₆ octahedron, angles 77 to 100°]", "Se": "3 O (1 at 1.66, 1 at 1.69 and 1 at 1.82 Å) [SeO₃ trigonal pyramid]", "O1": "2 Se at 1.82 Å (133° apart)", "O2": "1 Se at 1.69 Å and 2 Fe at 2.13 and 2.18 Å", "O3": "1 Se at 1.66 Å and 1 Fe at 2.12 Å (Se–O–Fe 131°)"}, "shortest_distances_of_other_pairs_Å": {"Fe–Fe": 3.37}, "lowest_mixture_of_other_formulas": [{"formula": "Fe2(SeO3)3", "space_group": "P6_3/m", "share_of_atoms": 0.729, "formation_energy_eV_per_atom": -1.183}, {"formula": "Fe2Se6O15", "space_group": "P2_1/c", "share_of_atoms": 0.24, "formation_energy_eV_per_atom": -1.042, "structure_is_from": "the Materials Project"}, {"formula": "Se", "share_of_atoms": 0.031}], "energy_above_that_mixture_meV_per_atom": 40}, "notes_on_the_results": {"notes": ["Through its 6 O, Fe shares edges with 2 Fe, and corners with 6 Se. Through its 3 O, Se shares corners with 3 Fe and 1 Se (Se–O–Se 133°).", "The relaxed crystal is itself among the listed phases, one built by analogy with a form of MnSe₂O₅.", "Occupations of the d shells' natural orbitals, out of 1 for each spin, with U = 2.5 eV on Fe: Fe, majority 1.00 × 3, 0.99 × 2 and minority 0.98, 0.10, 0.08, 0.03, 0.02.", "The electrons with a U may settle in several states, and this is the lowest that a search found in this cell."]}, "run_times": {"relaxation_and_ground_state": ["The learned potential PET-OMat, first guess at the structure, which DFT may not use (16 atoms): 11 s on 4 vCPUs (Intel Xeon).", "r²SCAN+U single point, 14 runs: from 6 s (16 atoms, 36 k-points, light settings) to 26 s (16 atoms, 36 k-points, spin-polarised, light settings) on 4 vCPUs, summing to 4.4 min.", "r²SCAN+U single point, 8 runs (spin-polarised): from 10 s (32 atoms, 18 k-points, light settings) to 33 s (32 atoms, 90 k-points) on 16 vCPUs, summing to 2.2 min.", "r²SCAN+U search for the lowest filling of the orbitals, 2 runs (spin-polarised, light settings): 25 s (32 atoms, 6 k-points) and 2.6 min (16 atoms, 12 k-points) on 4 vCPUs (AMD EPYC).", "r²SCAN+U relaxation (16 atoms, 45 k-points, spin-polarised, 9 steps): 20 s on 16 vCPUs (AMD EPYC).", "r²SCAN+U single point with band energies, 3 runs (32 atoms, 90 k-points, spin-polarised): from 28 s (bands at 39 k-points) to 50 s (bands at 81 k-points) on 16 vCPUs (AMD EPYC), summing to 2.0 min.", "Together these used 1.7 vCPU-hours."]}}